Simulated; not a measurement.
{"material": "Ga0.75Sc0.25N with B on 4.17% of the cation sites, stress-free", "series": ["Wurtzites with 2 B on cation sites, in a cell of 48 formula units, stress-free: the host changes", "Ga0.75Sc0.25N with n B on cation sites, in a cell of 48 formula units, stress-free: the number n changes", "Ga0.75Sc0.25N with 2 X on cation sites, in a cell of 48 formula units, stress-free: the element X changes"], "method": "Plane-wave PAW DFT in our DFT code, with static nuclei, in a neutral periodic cell of 48 formula units, Ga34Sc12B2N48. Structures were searched with the learned potential PET-MAD, which also proposed the steps, and relaxed on r²SCAN+rVV10's forces at the k-point (¼, ¼, ¼). Values in r²SCAN, PBEsol and LDA are each relaxed again in that functional, on its own lattice, and HSE06's are single points on the r²SCAN+rVV10 structures. Energies, gaps and charges are taken on four k-points that include Γ, after a search for lower electronic states, which also tries spin in the main method, and in the others if the gap is narrow. A gap is between the last filled and the first empty level there, a defect's included. The smooth cutoff is centred at 570 eV, or 510 eV in HSE06. The cell's size and c/a are free, and it keeps its hexagonal or cubic shape. The cations are in one fixed quasi-random arrangement. Coordinations are Hoppe's effective ones, with their weighted bond lengths. The layered structure is the wurtzite's own cell, relaxed with each column's mean buckling held at zero, so it needn't be a minimum. Rock salt and zinc blende have a quasi-random arrangement of their own. Two cells' levels are lined up by the mean electrostatic potential at their N atoms. There is no vibrational, surface or interface energy.", "known_errors": ["The checks against measurements give mean differences, for r²SCAN+rVV10 unless another method is named. Our marks were set beforehand. A value's is in brackets, and changes between compositions or stresses have to be within 50% of their size, with 80% going the right way.", "The lattice constant a, against AlScN and GaScN films: 0.8% off on 13 values (mark 1%); the changes are 31% off; 9 of 9 go the right way. This met our marks.", "The ratio c/a, against AlScN, AlBN, GaScN and ZnMgO films: 0.9% off on 20 values (mark 1.5%); the changes are 33% off; 12 of 12 go the right way. This met our marks.", "The HSE06 gap, against AlScN, AlBN, AlYN and ZnMgO films: 12% off on 13 values (mark 10%); the changes are 39% off; 7 of 8 go the right way. This missed our marks.", "The dopant's share past which rock salt is lower than wurtzite, against where it first appears in films: 33% off on 4 values (mark 25%). This missed our marks. It's 49% against 35 to 40% in AlScN, 37% against 58% in ZnMgO, and 19% against 30% in AlCrN.", "Other dopants weren't checked, nor the effects of vacancies or strain.", "VASP's r²SCAN+rVV10 differs by 1% on 7 energies (of 339 meV per formula unit on average).", "In undoped crystals, on 33 energies (of 350 meV per formula unit on average), the differences from the RPA are 3% for r²SCAN+rVV10, 5% for r²SCAN, 9% for PBEsol, 6% for LDA and 4% for HSE06.", "A doped cell's stress-free phases are searched twice, the second time harder. So a lower form may remain.", "Another quasi-random arrangement of the dopants changed 36 energies between phases by 5% on average, and 27 meV per formula unit at most."], "energy_over_the_wurtzite_phase_meV_per_formula_unit": {"layered hexagonal (held flat)": {"r²SCAN+rVV10": 252.6, "r²SCAN": 259.1, "PBEsol": 238.9, "LDA": 245.0, "HSE06": 257.1, "methods_agree_on_the_sign": "yes"}, "rock salt": {"r²SCAN+rVV10": 449.5, "r²SCAN": 496.3, "PBEsol": 428.1, "LDA": 428.5, "HSE06": 505.3, "methods_agree_on_the_sign": "yes"}, "zinc blende": {"r²SCAN+rVV10": 43.9, "r²SCAN": 43.6, "PBEsol": 39.1, "LDA": 39.2, "HSE06": 48.7, "methods_agree_on_the_sign": "yes"}}, "lowest_of_these": {"r²SCAN+rVV10": "wurtzite", "r²SCAN": "wurtzite", "PBEsol": "wurtzite", "LDA": "wurtzite", "HSE06": "wurtzite"}, "changes": {"from": "GaN with Sc on 25% of the cation sites, stress-free", "the layered hexagonal (held flat) phase's energy over the wurtzite phase's, in meV per formula unit": {"r²SCAN+rVV10": -15.6, "r²SCAN": -19.7, "PBEsol": -9.4, "LDA": -7.1, "HSE06": -19.0, "methods_agree_on_the_sign": "yes"}, "the rock salt phase's energy over the wurtzite phase's, in meV per formula unit": {"r²SCAN+rVV10": -22.9, "r²SCAN": -32.5, "PBEsol": -18.7, "LDA": -15.1, "HSE06": -31.5, "methods_agree_on_the_sign": "yes"}, "the zinc blende phase's energy over the wurtzite phase's, in meV per formula unit": {"r²SCAN+rVV10": -8.0, "r²SCAN": -8.0, "PBEsol": -7.7, "LDA": -7.9, "HSE06": -7.9, "methods_agree_on_the_sign": "yes"}, "the wurtzite phase's gap, in eV": {"r²SCAN+rVV10": 0.05, "r²SCAN": 0.05, "PBEsol": 0.06, "LDA": 0.06, "HSE06": 0.05, "methods_agree_on_the_sign": "yes"}, "the wurtzite phase's last filled and first empty levels, in eV": {"HSE06": [0.03, 0.08]}}, "phases": {"wurtzite": {"search": "PET-MAD relaxed 51 starts, of which 51 kept this phase, and r²SCAN+rVV10 refined 3.", "r²SCAN+rVV10": {"a_A": 3.243, "c_A": 5.144, "c_over_a": 1.586, "mean_u": 0.3845, "least_and_most_buckling_of_a_column_A": [0.45, 0.77], "volume_per_cation_site_A3": 23.43, "by_element": {"Ga": {"coordination": 4.0, "bond_A": 1.953, "bader_charge_e": 1.64}, "Sc": {"coordination": 4.0, "bond_A": 2.071, "bader_charge_e": 1.89}, "B": {"coordination": 3.9, "bond_A": 1.659, "bader_charge_e": 2.18}, "N": {"coordination": 3.7, "bond_A": 1.946, "bader_charge_e": -1.73}}}, "r²SCAN": {"a_A": 3.249, "c_A": 5.159}, "PBEsol": {"a_A": 3.244, "c_A": 5.147}, "LDA": {"a_A": 3.215, "c_A": 5.099}, "gap_eV": {"r²SCAN+rVV10": 2.88, "r²SCAN": 2.88, "PBEsol": 2.44, "LDA": 2.65, "HSE06": 3.71}}, "layered hexagonal (held flat)": {"r²SCAN+rVV10": {"a_A": 3.362, "c_A": 4.678, "c_over_a": 1.391, "mean_u": 0.5, "least_and_most_buckling_of_a_column_A": [0.0, 0.0], "volume_per_cation_site_A3": 22.9, "by_element": {"Ga": {"coordination": 3.6, "bond_A": 1.956, "bader_charge_e": 1.67}, "Sc": {"coordination": 4.5, "bond_A": 2.114, "bader_charge_e": 1.9}, "B": {"coordination": 3.0, "bond_A": 1.53, "bader_charge_e": 2.25}, "N": {"coordination": 3.4, "bond_A": 1.933, "bader_charge_e": -1.75}}}, "r²SCAN": {"a_A": 3.363, "c_A": 4.716}, "PBEsol": {"a_A": 3.366, "c_A": 4.67}, "LDA": {"a_A": 3.339, "c_A": 4.614}, "gap_eV": {"r²SCAN+rVV10": 2.01, "r²SCAN": 2.03, "PBEsol": 1.56, "LDA": 1.75, "HSE06": 2.81}, "last_filled_and_first_empty_levels'_shifts_from_the_wurtzite_phase_eV": {"HSE06": [0.78, -0.12]}}, "rock salt": {"search": "PET-MAD relaxed 51 starts, of which 51 kept this phase, and r²SCAN+rVV10 refined 3.", "r²SCAN+rVV10": {"a_A": 4.3, "volume_per_cation_site_A3": 19.88, "by_element": {"Ga": {"coordination": 5.5, "bond_A": 2.105, "bader_charge_e": 1.71}, "Sc": {"coordination": 5.8, "bond_A": 2.193, "bader_charge_e": 1.92}, "B": {"coordination": 3.0, "bond_A": 1.495, "bader_charge_e": 2.24}, "N": {"coordination": 5.0, "bond_A": 2.042, "bader_charge_e": -1.78}}}, "r²SCAN": {"a_A": 4.314}, "PBEsol": {"a_A": 4.303}, "LDA": {"a_A": 4.264}, "gap_eV": {"r²SCAN+rVV10": 2.17, "r²SCAN": 2.2, "PBEsol": 1.68, "LDA": 1.72, "HSE06": 2.91}, "last_filled_and_first_empty_levels'_shifts_from_the_wurtzite_phase_eV": {"HSE06": [0.52, -0.29]}}, "zinc blende": {"search": "PET-MAD relaxed 51 starts, of which 51 kept this phase, and r²SCAN+rVV10 refined 2.", "r²SCAN+rVV10": {"a_A": 4.546, "volume_per_cation_site_A3": 23.49, "by_element": {"Ga": {"coordination": 4.0, "bond_A": 1.956, "bader_charge_e": 1.62}, "Sc": {"coordination": 4.0, "bond_A": 2.066, "bader_charge_e": 1.88}, "B": {"coordination": 3.9, "bond_A": 1.651, "bader_charge_e": 2.19}, "N": {"coordination": 3.7, "bond_A": 1.944, "bader_charge_e": -1.71}}}, "r²SCAN": {"a_A": 4.556}, "PBEsol": {"a_A": 4.548}, "LDA": {"a_A": 4.506}, "gap_eV": {"r²SCAN+rVV10": 2.87, "r²SCAN": 2.87, "PBEsol": 2.41, "LDA": 2.61, "HSE06": 3.7}, "last_filled_and_first_empty_levels'_shifts_from_the_wurtzite_phase_eV": {"HSE06": [-0.14, -0.15]}}}, "r²SCAN+rVV10_structure_of_the_wurtzite_phase": {"cell_A": [[9.729, 0.0, 0.0], [0.0, 11.235, 0.0], [0.0, 0.0, 10.289]], "fractional_positions": {"Ga": "0.9989 0.0038 0.9991; 0.1620 0.2525 0.0025; 0.9977 0.1656 0.2513; 0.1589 0.4222 0.2492; 0.9937 0.0021 0.5033; 0.1558 0.2534 0.5011; 0.9928 0.1755 0.7518; 0.1525 0.4169 0.7529; 0.9968 0.5026 0.9981; 0.1536 0.9122 0.2564; 0.9910 0.5003 0.5004; 0.1540 0.7485 0.4955; 0.9882 0.6596 0.7453; 0.1574 0.9155 0.7471; 0.3284 0.1717 0.2591; 0.5059 0.4102 0.2575; 0.5070 0.2475 0.5015; 0.3330 0.4977 0.0057; 0.5028 0.7477 0.9992; 0.5076 0.9183 0.2560; 0.5093 0.7478 0.5044; 0.5053 0.9125 0.7478; 0.8364 0.2545 0.9936; 0.6726 0.1625 0.2551; 0.6741 0.9985 0.5047; 0.8341 0.2548 0.5080; 0.6767 0.1732 0.7499; 0.6706 0.4991 0.9907; 0.8410 0.7464 0.0062; 0.8417 0.9127 0.2529; 0.6798 0.4982 0.5102; 0.8364 0.7483 0.4940; 0.6814 0.6644 0.7537; 0.8385 0.9141 0.7498", "Sc": "0.1507 0.7477 0.0043; 0.3295 0.9982 0.0066; 0.5008 0.2548 0.0019; 0.3326 0.9941 0.4851; 0.3275 0.1625 0.7407; 0.5079 0.4198 0.7393; 0.3288 0.6702 0.2458; 0.3277 0.4973 0.4905; 0.3285 0.6693 0.7472; 0.6734 0.9970 0.9944; 0.8413 0.4186 0.2441; 0.6746 0.6656 0.2443", "B": "0.0029 0.6723 0.2514; 0.8380 0.4218 0.7506", "N": "0.9999 0.0024 0.1893; 0.1612 0.2531 0.1932; 0.9943 0.1661 0.4416; 0.1478 0.4141 0.4368; 0.9956 0.0081 0.6918; 0.1527 0.2558 0.6887; 0.9991 0.1688 0.9405; 0.1635 0.4184 0.9448; 0.0077 0.5311 0.1908; 0.1365 0.7435 0.2077; 0.9962 0.6627 0.4176; 0.1486 0.9127 0.4428; 0.9768 0.4894 0.6955; 0.1468 0.7500 0.6866; 0.9878 0.6587 0.9297; 0.1569 0.9193 0.9364; 0.3294 0.9984 0.2157; 0.5016 0.2434 0.2053; 0.3298 0.1788 0.4504; 0.5153 0.4142 0.4512; 0.3322 0.9831 0.6889; 0.5090 0.2436 0.6908; 0.3246 0.1709 0.9425; 0.4991 0.4275 0.9383; 0.3364 0.4884 0.2009; 0.5033 0.7599 0.1873; 0.3331 0.6780 0.4491; 0.5171 0.9104 0.4440; 0.3182 0.4954 0.6897; 0.5163 0.7451 0.6934; 0.3335 0.6641 0.9555; 0.4991 0.9086 0.9358; 0.6733 0.9969 0.1969; 0.8346 0.2432 0.1841; 0.6731 0.1644 0.4461; 0.8328 0.4144 0.4409; 0.6733 0.0025 0.6963; 0.8345 0.2764 0.6991; 0.6755 0.1720 0.9368; 0.8368 0.4178 0.9182; 0.6613 0.4919 0.1809; 0.8661 0.7423 0.1983; 0.6702 0.6604 0.4457; 0.8348 0.9150 0.4416; 0.7051 0.4936 0.7023; 0.8351 0.7519 0.6838; 0.6727 0.6681 0.9466; 0.8466 0.9073 0.9389"}}, "run_times": ["one phase's search with PET-MAD, and its r²SCAN+rVV10 relaxations in our DFT code, 6 runs (96 atoms): 116 to 308 s each on 8 vCPUs (AMD EPYC).", "one route's r²SCAN+rVV10 relaxations and elastic bands in our DFT code, with starts and steps from PET-MAD (96 atoms): 746 s on 8 vCPUs (AMD EPYC).", "r²SCAN+rVV10 single points in our DFT code, with a search for lower electronic states and Bader charges (96 atoms): 1,151 s on 16 vCPUs (Intel Xeon).", "the phases, bands and saddle relaxed again in r²SCAN, in our DFT code, with steps from PET-MAD (96 atoms): 702 s on 8 vCPUs (AMD EPYC).", "r²SCAN single points in our DFT code, with a search for lower electronic states (96 atoms): 264 s on 16 vCPUs (AMD EPYC).", "the phases, bands and saddle relaxed again in PBEsol, in our DFT code, with steps from PET-MAD (96 atoms): 521 s on 8 vCPUs (AMD EPYC).", "PBEsol single points in our DFT code, with a search for lower electronic states (96 atoms): 56 s on 16 vCPUs (AMD EPYC).", "the phases, bands and saddle relaxed again in LDA, in our DFT code, with steps from PET-MAD (96 atoms): 574 s on 8 vCPUs (AMD EPYC).", "LDA single points in our DFT code, with a search for lower electronic states (96 atoms): 57 s on 16 vCPUs (AMD EPYC).", "HSE06 single points in our DFT code, with a search for lower electronic states (96 atoms): 56 s on one H200."]}